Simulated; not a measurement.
{"formula": "NdAlGe", "space_group": "I4_1md", "property": "relaxed structure and ground state", "method": {"name": "HSEsol", "program": "our DFT code", "in_general": "The crystal is relaxed with density functional theory in our DFT code, a plane-wave PAW code, using HSEsol, a hybrid of PBEsol with a quarter of exact exchange at short range, with spin. DFT starts from a learned potential's guess (PET-MAD or PET-OMat) where that lies near the starting structure, and from the starting structure too where the guess goes far. A few collinear magnetic orders are tried wherever a moment survives, and the relaxation keeps the starting symmetry unless such an order lowers it. All this is at 0 K, for perfectly ordered crystals, without zero-point energy, spin–orbit coupling, a Hubbard U or long-range dispersion forces. Here r²SCAN relaxes each crystal first and searches its magnetic orders. HSEsol then relaxes it again on a coarser k-mesh, and its energy is corrected to the usual mesh by the change that r²SCAN shows between the two. In HSE06, where we tested it, that leaves an error of about 2 meV per atom in an insulator, and up to 20 in a metal. Where both functionals give a crystal no moments and a gap of over 0.15 eV, and r²SCAN shows that the coarser mesh displaces its structure, that is corrected in the same way.", "caveats": ["Holding 4f in the core can leave false steps in formation energy against La and Lu, which keep it in the valence. We haven't measured them in HSEsol. A frozen 4f shell overstates the lanthanides' contraction. In our r²SCAN tests against measured cells, insulators' volumes were typically 2% too large with Pr or Nd and 1 to 2% too small with Dy to Tm, against 0.5% too large with Y, La or Lu.", "HSEsol keeps HSE06's screening length, which HSE06's authors chose partly by its agreement with 13 solids' measured band gaps.", "Our PAW files hold the 4f electrons of Nd in the core, as those of a trivalent ion, so its 4f moments and levels are left out unless a method treats that shell by name."]}, "notes": ["Nd is calculated as trivalent, with its 4f electrons held in the core, so their moment and levels are left out. Its PAW file is pslibrary's, regenerated by Quantum ESPRESSO 7.5's atomic code with an added f projector that was set by agreement with VASP.", "Holding 4f in the core can leave false steps in formation energy against La and Lu, which keep it in the valence. We haven't measured them in HSEsol. A frozen 4f shell overstates the lanthanides' contraction. In our r²SCAN tests against measured cells, insulators' volumes were typically 2% too large with Pr or Nd and 1 to 2% too small with Dy to Tm, against 0.5% too large with Y, La or Lu.", "HSEsol began from r²SCAN's result, and ran on a coarser k-mesh. Its energy is corrected to the usual mesh by the change that r²SCAN shows between the two, which in a metal leaves it uncertain by 5 to 20 meV per atom."], "structure": {"cell": {"a": 4.22, "c": 14.562}, "sites": [["Nd", "4a", 0, 0, 0], ["Al", "4a", 0, 0, 0.4162], ["Ge", "4a", 0, 0, 0.5823]], "relaxed_in": "HSEsol", "starting_structure": "a calculated one from the Materials Project", "before_relaxation": {"space_group": "I4_1md", "cell": {"a": 4.268, "c": 14.655}, "sites": [["Nd", "4a", 0, 0, 0], ["Al", "4a", 0, 0, 0.416], ["Ge", "4a", 0, 0, 0.5821]]}}, "values": {"volume_Å3_per_atom": 21.61, "density_g_per_cm3": 6.25, "formation_energy_eV_per_atom": -0.821, "band_gap_eV": 0.0, "magnetic_order_without_4f_moments": "none"}, "notes_on_the_results": {"notes": ["Relaxed NdAlGe: space group I4_1md, 6 atoms in the primitive cell, 21.61 Å³ per atom, 6.25 g/cm³", "Neighbours: Nd has 6 Al (2 at 3.21 and 4 at 3.22 Å) and 6 Ge (4 at 3.22 and 2 at 3.23 Å). Al has 3 Ge (1 at 2.42 and 2 at 2.44 Å) and 6 Nd (2 at 3.21 and 4 at 3.22 Å). Ge has 3 Al (1 at 2.42 and 2 at 2.44 Å) and 6 Nd (4 at 3.22 and 2 at 3.23 Å).", "Formation energy: −0.821 eV per atom, from double hcp Nd (space group P6_3/mmc), fcc Al (space group Fm-3m) and Ge (space group Fd-3m).", "Magnetism: no moments. Nd's 4f moment is left out, since its 4f electrons are held in the core. No lower state with moments came from a search in r²SCAN.", "r²SCAN had relaxed the crystal to 22.25 Å³ per atom.", "Band gap (HSEsol): none, as the valence and conduction bands overlap, by at least 0.20 eV."]}, "run_times": {"this_calculation": ["Our DFT code, r²SCAN single point, 7 runs (6 atoms): from 6 s (64 k-points, spin-polarised) to 12 s (800 k-points) on 4 vCPUs (AMD EPYC), summing to 60 s.", "Our DFT code, r²SCAN relaxation, 2 runs (6 atoms): 11 s (147 k-points, 5 steps) and 16 s (288 k-points, 4 steps) on 4 vCPUs (AMD EPYC).", "Our DFT code, HSEsol relaxation (6 atoms, 147 k-points, 5 steps): 8.9 min on 16 vCPUs (Intel Xeon).", "Our DFT code, r²SCAN single point with band energies, 3 runs (6 atoms, 400 k-points): from 8 s (bands at 39 k-points) to 19 s (bands at 172 k-points) on 4 vCPUs (AMD EPYC), summing to 35 s.", "Our DFT code, r²SCAN single point with band energies (6 atoms, 400 k-points, bands at 547 k-points): 9 s on 16 vCPUs (AMD EPYC).", "Our DFT code, HSEsol single point with band energies (6 atoms, 147 k-points, bands at 12 k-points): 1.8 min on 16 vCPUs (AMD EPYC).", "Together these used 3.0 vCPU-hours."]}}